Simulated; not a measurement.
{"stack_from_the_bottom_up": "Rh(111) | 7 atomic planes of N-terminated WC-type TaN(0001) | Rh(111)", "subject": "The electrical resistance and the adhesion of a thin crystalline layer between two conductors, as at the floor of a via in a chip's wiring.", "series": ["Conductors on both sides of 7 atomic planes of N-terminated WC-type TaN(0001) (what changes is the conductor, and with it the match of the lattices)", "Liners between two crystals of Rh(111) (what changes is the liner, which is one sheet, a film of about 1 nm, or a few such films)"], "method": {"structure": "Plane-wave PAW r²SCAN in our DFT code, at 0 K, with a smooth cutoff centred on 510 eV and no spin–orbit coupling. The slab has 251 atoms and 99 Å², with vacuum beyond it and a dipole correction. Its crystals share one plane lattice, at which each bulk was relaxed along the normal. Each lead's outer planes keep that bulk's spacing, and the upper ones move as one block. The rest was relaxed with 8 k-points in the plane and 0.2 eV of Gaussian smearing, without spin.", "search": "The learned potentials PET-MAD-XS and PET-MAD proposed forms, in 360 relaxations and short anneals. Those varied each crystal's translation and twin, and the number of each lead's atoms at its face (by whole formula units), which come from or go to its bulk. 2 of 2 independent searches ended within 0.01 J/m² of PET-MAD's lowest. r²SCAN relaxed 6 forms, and the lowest that kept both leads' crystals whole is given. The faces, their terminations and orientation, and the repeat were chosen, and not searched. The interfaces were kept sharp, so mixing and reaction weren't tried.", "resistance": "Landauer transmission at zero bias between two semi-infinite perfect crystals, from plane-wave PAW DFT in our DFT code, in r²SCAN, PBEsol and LAK (the meta-GGA of Lebeda, Aschebrock and Kümmel), all on one structure. The junction's potential comes from a slab of 411 atoms, with about 15 Å or more of each crystal, k-points that span 38 Å or more, a Gaussian smearing of 0.1 eV and no search for lower electronic states. Each crystal's potential comes from a bulk run of its own. The plane waves fade out smoothly around 510 eV in r²SCAN, 480 eV in PBEsol and 570 eV in LAK. The conductance per area, G, is averaged over the electrons' energies at 300 K, with the atoms at rest, and is summed over 52 inequivalent k-points in r²SCAN, on a fixed mesh of 10×10. With G₁ and G₂ the perfect crystals' ballistic conductances, the specific resistance is 1/G − (1/G₁ + 1/G₂)/2, a formula that takes the arriving electrons' directions to be randomised. 1 fΩ m² is 10⁻¹⁵ Ω m².", "adhesion": "The work of adhesion parts two materials. A bare lead is left with a perfect, pure face, for which any atoms come from or go to its bulk, and a film stays on its other side. The stack has the same layers from both ends, so only its upper side was parted. Each half keeps the stack's plane lattice, and was shaken and relaxed by r²SCAN, with no search for reconstructions. The energies are single points with 16 k-points and 0.15 eV of smearing, extrapolated to none, each with a search for lower electronic states, which tries other magnetic orders in r²SCAN only. PBEsol and RPBE use r²SCAN's structures, scaled evenly to their own mean volume of the two leads."}, "checks_and_errors": {"resistance": "This method missed its lab check. On sharp joins of 27 pairs of elemental metals, the main method differed from the resistances measured in cold, mostly sputtered multilayers by a factor of 1.8 on average, with 16 too high, and several off by over threefold. A magnet counted by a quarter of the sum of its two spins' resistances. Without the 4 pairs that mix most in those samples the mean factor was 1.6. Where two pairs' measurements differ by over 75%, it ordered them rightly 83% of the time. Through a layer of h-BN it was many orders of magnitude under the one measurement, whose transferred sheet may not have been in clean contact. We found no usable measurement for a conducting liner, a residue or a compound's join. As a second code, SIESTA with TBtrans repeated 88 of our smaller junctions in PBEsol, on the same structures and by the same formula. Of those, 53 had a liner or residue, and 81 were drawn at random. It gave no result on 2 more. It hadn't finished 2 more. Our DFT code's whole resistance differed from SIESTA's by a median 1.9%, and by at most 17%.", "adhesion": "Works of adhesion missed our lab check, on 12 similar pairs, nearly all with Cu. Clean cells at 0 K differed from the measurements, most of which were made hot, by 99% of their size on average (10 too high).", "our_tests_of_these_stacks": "In 12 stacks, longer leads with refined k-points moved the resistance by under 4%, but by 9% through graphene. In eight, denser k-points moved the work by under 1%. Relaxing 4 Å more of each lead moved the work by up to 3%, and the resistance by up to 4% in six joins and by 5, 9 and 21% through three crystalline films. In 11 such stacks drawn at random, a search of twice the effort from another seed found a form over 0.01 J/m² lower once, by 0.08 J/m². The match matters more: Mo(001) | TiN(001) | Mo(001) had about three times the resistance and twice the adhesion with Mo[100] along TiN[110], atom for atom, as with their cube axes aligned, at 8:9 cells.", "limits": "The film has no vacancies or grain boundaries, and its atoms are at rest, so it lacks a real film's own resistivity, and its resistance needn't rise with its thickness. A real liner is often amorphous, off its formula or oxidised. A small repeat has no widely spaced misfit dislocations, and fixes the crystals' orientation and strain."}, "layers_in_r²SCAN": {"lower Rh": {"crystal": "fcc", "surface_cells": 16, "principal_strains_in_the_plane_percent": [-0.5, -0.5], "strain_along_the_normal_percent": 0.3}, "TaN": {"crystal": "WC type", "surface_cells": 13, "principal_strains_in_the_plane_percent": [1.0, 1.0], "height_from_its_lowest_atom_to_its_highest_A": 8.29, "mean_and_largest_distance_of_an_atom_from_its_crystal's_site_A": [0.09, 0.33], "least_angle_between_its_closest_rows_of_metal_atoms_and_those_of_the_crystal_below_deg": 14}, "upper Rh": {"crystal": "fcc", "surface_cells": 16, "principal_strains_in_the_plane_percent": [-0.5, -0.5], "strain_along_the_normal_percent": 0.3, "least_angle_between_its_closest_rows_of_metal_atoms_and_those_of_the_crystal_below_deg": 14, "orientation": "the lower lead's, turned by 180° about the normal"}, "atoms_added_to_the_lower_and_the_upper_lead's_perfect_face": [0, 0]}, "resistance": {"by_method": {"r²SCAN": {"specific_resistance_fOhm_m2": 9.06, "conductance_per_fOhm_m2": 0.1051, "perfect_crystal's_ballistic_conductance_per_fOhm_m2": 2.22, "percent_of_channels_reflected": 95.3, "change_in_the_resistance_on_every_other_k_point_percent": -3.1}, "PBEsol": {"specific_resistance_fOhm_m2": 8.14, "conductance_per_fOhm_m2": 0.1164, "perfect_crystal's_ballistic_conductance_per_fOhm_m2": 2.22, "percent_of_channels_reflected": 94.8, "change_in_the_resistance_on_every_other_k_point_percent": -4.1}, "LAK": {"specific_resistance_fOhm_m2": 9.44, "conductance_per_fOhm_m2": 0.1012, "perfect_crystal's_ballistic_conductance_per_fOhm_m2": 2.23, "percent_of_channels_reflected": 95.5, "change_in_the_resistance_on_every_other_k_point_percent": -3.3}}, "range_across_methods_as_percent_of_their_mean": 14.6, "what_it_adds_to_a_via_of_10_by_10_nm_in_r²SCAN_ohm": 90.6}, "adhesion": {"TaN | upper Rh": {"work_of_adhesion_J_m2": {"r²SCAN": 2.54, "PBEsol": 2.84, "RPBE": 1.59}, "work_functions_of_the_parted_faces_in_r²SCAN_eV": {"lower half": 6.36, "upper half": 5.16}}}, "other_low_forms": [{"r²SCAN_energy_over_the_given_form_J_m2": 0.006, "r²SCAN_specific_resistance_fOhm_m2": 9.4}], "with_copper_for_comparison": {"Cu(111) | 7 atomic planes of N-terminated WC-type TaN(0001) | Cu(111)": {"specific_resistance_fOhm_m2": {"r²SCAN": 5.81, "PBEsol": 4.98, "LAK": 7.13}, "work_of_adhesion_J_m2": {"r²SCAN": 2.37, "PBEsol": 2.5, "RPBE": 1.2}}}, "bonds_and_charges_in_r²SCAN": {"lower Rh | TaN": {"spacing_of_the_two_first_layers_A": 1.81, "their_ranges_of_heights_A": [0.17, 0.16], "pairs_of_the_two_materials": {"Rh-N": {"shortest_A": 1.97, "within_2.56_A": {"per_nm2": 19.2, "mean_A": 2.1}}, "Rh-Ta": {"shortest_A": 2.97, "within_3.44_A": {"per_nm2": 18.2, "mean_A": 3.2}}}, "atoms_at_the_interface": {"lower Rh": {"Rh": {"atoms": 16, "mean_bader_charge_e": 0.23, "mean_hirshfeld_moment_muB": -0.01}}, "TaN": {"N": {"atoms": 13, "mean_bader_charge_e": -1.39, "mean_hirshfeld_moment_muB": 0.0}}}}, "TaN | upper Rh": {"spacing_of_the_two_first_layers_A": 1.81, "their_ranges_of_heights_A": [0.17, 0.17], "pairs_of_the_two_materials": {"N-Rh": {"shortest_A": 1.97, "within_2.56_A": {"per_nm2": 19.2, "mean_A": 2.1}}, "Ta-Rh": {"shortest_A": 2.97, "within_3.44_A": {"per_nm2": 18.2, "mean_A": 3.2}}}, "atoms_at_the_interface": {"TaN": {"N": {"atoms": 13, "mean_bader_charge_e": -1.39, "mean_hirshfeld_moment_muB": 0.0}}, "upper Rh": {"Rh": {"atoms": 16, "mean_bader_charge_e": 0.23, "mean_hirshfeld_moment_muB": -0.01}}}}, "the leads' deeper relaxed planes": {"lower Rh": {"Rh": {"atoms": 32, "mean_bader_charge_e": 0.0, "mean_hirshfeld_moment_muB": -0.04}}, "upper Rh": {"Rh": {"atoms": 32, "mean_bader_charge_e": 0.0, "mean_hirshfeld_moment_muB": -0.04}}}, "net_bader_charge_e_per_nm2": {"lower Rh": 3.9, "TaN": -7.7, "upper Rh": 3.9}}, "notes": ["r²SCAN found moments of up to 0.3 μB in the stack, 0.3 μB in the lower half and 0.4 μB in the upper half, counting the slab's far faces. The other methods' single points lost them, so those moments may be an artefact of r²SCAN."], "structure": {"about": "The relaxed slab. Its first 32 atoms and its next 32 are perfect crystal, which the lower and the upper lead continue.", "cell_A": [[10.696, 0.0, 0.0], [-5.348, 9.263, 0.0], [0.0, 0.0, 43.0]], "atoms_A": [["Rh", 5.348, 3.088, 8.701], ["Rh", 4.011, 5.403, 8.701], ["Rh", 2.674, 7.719, 8.701], ["Rh", 6.685, 0.772, 8.701], ["Rh", 8.022, 3.088, 8.701], ["Rh", 6.685, 5.403, 8.701], ["Rh", 5.348, 7.719, 8.701], ["Rh", 9.359, 0.772, 8.701], ["Rh", 0.0, 3.088, 8.701], ["Rh", -1.337, 5.403, 8.701], ["Rh", -2.674, 7.719, 8.701], ["Rh", 1.337, 0.772, 8.701], ["Rh", 2.674, 3.088, 8.701], ["Rh", 1.337, 5.403, 8.701], ["Rh", 0.0, 7.719, 8.701], ["Rh", 4.011, 0.772, 8.701], ["Rh", 4.011, 3.86, 6.5], ["Rh", 2.674, 6.175, 6.5], ["Rh", 1.337, 8.491, 6.5], ["Rh", 5.348, 1.544, 6.5], ["Rh", 6.685, 3.86, 6.5], ["Rh", 5.348, 6.175, 6.5], ["Rh", 4.011, 8.491, 6.5], ["Rh", 8.022, 1.544, 6.5], ["Rh", -1.337, 3.86, 6.5], ["Rh", -2.674, 6.175, 6.5], ["Rh", -4.011, 8.491, 6.5], ["Rh", 0.0, 1.544, 6.5], ["Rh", 1.337, 3.86, 6.5], ["Rh", 0.0, 6.175, 6.5], ["Rh", -1.337, 8.491, 6.5], ["Rh", 2.674, 1.544, 6.5], ["Rh", 3.911, 8.081, 33.654], ["Rh", 5.248, 5.765, 33.654], ["Rh", 6.585, 3.449, 33.654], ["Rh", 7.922, 1.134, 33.654], ["Rh", 1.237, 8.081, 33.654], ["Rh", 2.574, 5.765, 33.654], ["Rh", 3.911, 3.449, 33.654], ["Rh", 5.248, 1.134, 33.654], ["Rh", -1.437, 8.081, 33.654], ["Rh", -0.1, 5.765, 33.654], ["Rh", 1.237, 3.449, 33.654], ["Rh", 2.574, 1.134, 33.654], ["Rh", -4.111, 8.081, 33.654], ["Rh", -2.774, 5.765, 33.654], ["Rh", -1.437, 3.449, 33.654], ["Rh", -0.1, 1.134, 33.654], ["Rh", 2.574, 8.853, 35.855], ["Rh", 3.911, 6.537, 35.855], ["Rh", 5.248, 4.221, 35.855], ["Rh", 6.585, 1.905, 35.855], ["Rh", -0.1, 8.853, 35.855], ["Rh", 1.237, 6.537, 35.855], ["Rh", 2.574, 4.221, 35.855], ["Rh", 3.911, 1.905, 35.855], ["Rh", -2.774, 8.853, 35.855], ["Rh", -1.437, 6.537, 35.855], ["Rh", -0.1, 4.221, 35.855], ["Rh", 1.237, 1.905, 35.855], ["Rh", 5.248, 8.853, 35.855], ["Rh", 6.585, 6.537, 35.855], ["Rh", 7.922, 4.221, 35.855], ["Rh", 9.259, 1.905, 35.855], ["Rh", 9.317, 0.776, 15.321], ["Rh", 7.971, 3.161, 15.259], ["Rh", 6.667, 5.473, 15.261], ["Rh", 5.37, 7.751, 15.32], ["Rh", 1.414, 0.713, 15.398], ["Rh", -0.055, 3.04, 15.257], ["Rh", -1.338, 5.404, 15.227], ["Rh", -2.587, 7.726, 15.264], ["Rh", 4.122, 0.773, 15.227], ["Rh", 2.613, 2.986, 15.233], ["Rh", 1.298, 5.326, 15.264], ["Rh", 0.068, 7.7, 15.257], ["Rh", 6.692, 0.874, 15.397], ["Rh", 5.287, 3.184, 15.228], ["Rh", 3.919, 5.358, 15.399], ["Rh", 2.691, 7.683, 15.321], ["Rh", 8.025, 1.559, 13.107], ["Rh", 6.669, 3.895, 13.066], ["Rh", 5.323, 6.194, 13.104], ["Rh", 4.011, 8.491, 13.091], ["Rh", -0.004, 1.514, 13.103], ["Rh", -1.347, 3.858, 13.064], ["Rh", -2.672, 6.183, 13.066], ["Rh", -4.002, 8.48, 13.108], ["Rh", 2.68, 1.509, 13.077], ["Rh", 1.314, 3.83, 13.068], ["Rh", 0.006, 6.169, 13.064], ["Rh", -1.3, 8.486, 13.067], ["Rh", 5.373, 1.568, 13.075], ["Rh", 3.975, 3.871, 13.076], ["Rh", 2.66, 6.171, 13.108], ["Rh", 1.365, 8.503, 13.103], ["Rh", 6.687, 2.306, 10.881], ["Rh", 5.347, 4.627, 10.876], ["Rh", 4.008, 6.949, 10.895], ["Rh", 8.023, -0.001, 10.895], ["Rh", -1.33, 2.31, 10.881], ["Rh", -2.674, 4.621, 10.869], ["Rh", 6.675, 6.944, 10.882], ["Rh", -0.003, -0.002, 10.896], ["Rh", 1.34, 2.318, 10.875], ["Rh", 0.006, 4.638, 10.869], ["Rh", -1.348, 6.95, 10.869], ["Rh", 2.664, 0.002, 10.882], ["Rh", 4.01, 2.315, 10.869], ["Rh", 2.679, 4.638, 10.881], ["Rh", 1.337, 6.956, 10.881], ["Rh", 5.343, 0.002, 10.876], ["N", 0.672, 7.54, 17.138], ["N", -2.186, 8.219, 17.15], ["N", -5.024, 8.986, 17.035], ["N", 8.118, 0.429, 17.033], ["N", 5.251, 1.077, 17.047], ["N", 2.316, 1.886, 17.053], ["N", -0.487, 2.618, 17.144], ["N", 7.365, 3.273, 17.152], ["N", 4.48, 4.021, 17.05], ["N", 1.525, 4.749, 17.155], ["N", -1.332, 5.412, 17.194], ["N", 6.52, 6.085, 17.141], ["N", 3.61, 6.825, 17.035], ["Ta", 0.321, 5.906, 18.307], ["Ta", -2.584, 6.6, 18.305], ["Ta", 5.246, 7.313, 18.261], ["Ta", 2.372, 8.03, 18.255], ["Ta", -0.527, 8.753, 18.283], ["Ta", 1.949, 0.204, 18.274], ["Ta", 9.78, 0.9, 18.257], ["Ta", 6.89, 1.599, 18.269], ["Ta", 4.016, 2.327, 18.226], ["Ta", 1.158, 3.049, 18.294], ["Ta", -1.732, 3.738, 18.308], ["Ta", 6.07, 4.443, 18.288], ["Ta", 3.21, 5.179, 18.277], ["N", 0.732, 7.556, 19.773], ["N", -2.171, 8.27, 19.778], ["N", -5.04, 8.98, 19.75], ["N", 8.132, 0.421, 19.743], ["N", 5.243, 1.139, 19.746], ["N", 2.371, 1.858, 19.754], ["N", -0.504, 2.558, 19.78], ["N", 7.31, 3.263, 19.779], ["N", 4.431, 3.986, 19.752], ["N", 1.562, 4.712, 19.786], ["N", -1.331, 5.414, 19.802], ["N", 6.475, 6.13, 19.779], ["N", 3.614, 6.843, 19.75], ["Ta", 0.316, 5.891, 21.196], ["Ta", -2.57, 6.6, 21.192], ["Ta", 5.25, 7.316, 21.185], ["Ta", 2.376, 8.029, 21.168], ["Ta", -0.51, 8.739, 21.167], ["Ta", 1.956, 0.188, 21.172], ["Ta", 9.779, 0.902, 21.173], ["Ta", 6.898, 1.614, 21.162], ["Ta", 4.013, 2.328, 21.151], ["Ta", 1.139, 3.042, 21.187], ["Ta", -1.74, 3.749, 21.197], ["Ta", 6.07, 4.464, 21.177], ["Ta", 3.194, 5.181, 21.177], ["N", 0.73, 7.548, 22.581], ["N", -2.155, 8.25, 22.576], ["N", -5.031, 8.971, 22.595], ["N", 8.146, 0.436, 22.569], ["N", 5.249, 1.141, 22.552], ["N", 2.365, 1.853, 22.575], ["N", -0.5, 2.565, 22.611], ["N", 7.311, 3.281, 22.582], ["N", 4.412, 3.996, 22.568], ["N", 1.545, 4.708, 22.612], ["N", -1.332, 5.408, 22.618], ["N", 6.474, 6.127, 22.601], ["N", 3.61, 6.848, 22.595], ["Ta", 0.318, 5.888, 24.105], ["Ta", -2.575, 6.586, 24.085], ["Ta", 5.251, 7.315, 24.119], ["Ta", 2.393, 8.037, 24.06], ["Ta", -0.498, 8.726, 24.052], ["Ta", 1.956, 0.167, 24.063], ["Ta", 9.794, 0.903, 24.076], ["Ta", 6.903, 1.631, 24.05], ["Ta", 3.999, 2.325, 24.044], ["Ta", 1.134, 3.037, 24.1], ["Ta", -1.742, 3.755, 24.104], ["Ta", 6.054, 4.477, 24.065], ["Ta", 3.185, 5.193, 24.078], ["N", 0.748, 7.607, 25.214], ["N", -2.1, 8.26, 25.203], ["N", -4.98, 9.006, 25.3], ["N", 8.108, 0.474, 25.2], ["N", 5.25, 1.14, 25.16], ["N", 2.409, 1.807, 25.212], ["N", -0.503, 2.548, 25.323], ["N", 7.252, 3.267, 25.216], ["N", 4.396, 3.943, 25.2], ["N", 1.561, 4.712, 25.323], ["N", -1.346, 5.417, 25.326], ["N", 6.481, 6.064, 25.303], ["N", 3.553, 6.874, 25.298], ["Rh", -2.766, 5.866, 26.958], ["Rh", -1.421, 3.413, 27.037], ["Rh", -0.193, 1.089, 26.955], ["Rh", -4.172, 8.179, 27.124], ["Rh", 5.361, 5.767, 27.124], ["Rh", 6.652, 3.429, 27.098], ["Rh", 7.882, 1.055, 27.09], ["Rh", 3.851, 7.979, 27.121], ["Rh", 2.652, 5.706, 26.955], ["Rh", 3.999, 3.456, 27.089], ["Rh", 5.247, 1.134, 27.128], ["Rh", 1.183, 8.032, 27.1], ["Rh", -0.141, 5.769, 27.038], ["Rh", 1.259, 3.48, 27.037], ["Rh", 2.556, 1.203, 27.095], ["Rh", -1.488, 8.154, 27.094], ["Rh", 6.61, 6.561, 29.278], ["Rh", 7.95, 4.233, 29.253], ["Rh", 9.245, 1.901, 29.247], ["Rh", 5.212, 8.863, 29.277], ["Rh", 3.918, 6.502, 29.277], ["Rh", 5.285, 4.216, 29.287], ["Rh", 6.591, 1.898, 29.29], ["Rh", 2.551, 8.823, 29.287], ["Rh", 1.233, 6.507, 29.252], ["Rh", 2.584, 4.21, 29.246], ["Rh", 3.913, 1.914, 29.289], ["Rh", -0.11, 8.851, 29.291], ["Rh", -1.434, 6.552, 29.248], ["Rh", -0.1, 4.221, 29.266], ["Rh", 1.212, 1.923, 29.251], ["Rh", -2.79, 8.888, 29.288], ["Rh", 5.247, 7.308, 31.486], ["Rh", 6.58, 4.995, 31.478], ["Rh", 7.922, 2.686, 31.473], ["Rh", 9.264, 0.368, 31.473], ["Rh", 2.577, 7.311, 31.479], ["Rh", 3.901, 4.995, 31.473], ["Rh", 5.237, 2.68, 31.486], ["Rh", 6.592, 0.368, 31.486], ["Rh", -0.093, 7.303, 31.473], ["Rh", 1.235, 4.991, 31.459], ["Rh", 2.564, 2.674, 31.473], ["Rh", 3.911, 0.352, 31.485], ["Rh", -2.772, 7.299, 31.473], ["Rh", -1.436, 4.993, 31.46], ["Rh", -0.103, 2.679, 31.46], ["Rh", 1.236, 0.357, 31.479]]}, "run_times": ["r²SCAN relaxation of a bulk crystal, in our DFT code (1 atoms): 6 s on 8 vCPUs (AMD EPYC).", "r²SCAN relaxation of a bulk crystal, in our DFT code (2 atoms): 9 s on 16 vCPUs (AMD EPYC).", "r²SCAN relaxation of the bulk crystals on their common plane lattice, in our DFT code (1 atoms): 31 s on 16 vCPUs (AMD EPYC).", "search for the stack's forms with the learned potentials PET-MAD-XS and PET-MAD, 2 runs (251 atoms): 1,624 to 1,959 s each on 16 vCPUs (AMD EPYC, Intel Xeon).", "r²SCAN relaxation of the stack, in our DFT code, 6 runs (249 to 251 atoms): 72 to 98 s each on one H200.", "r²SCAN single point of a strained bulk crystal, in our DFT code (1 atoms): 21 s on 16 vCPUs (Intel Xeon).", "r²SCAN single point, in our DFT code, 4 runs (80 to 251 atoms): 122 to 791 s each on one H200.", "r²SCAN relaxation of one of the parted halves, in our DFT code, 2 runs (80 to 171 atoms): 13 to 28 s each on one H200.", "PBEsol relaxation of a bulk crystal, in our DFT code (1 atoms): 5 s on 8 vCPUs (AMD EPYC).", "PBEsol single point, in our DFT code, 3 runs (80 to 251 atoms): 22 to 72 s each on one H200.", "RPBE relaxation of a bulk crystal, in our DFT code (1 atoms): 5 s on 8 vCPUs (AMD EPYC).", "RPBE single point, in our DFT code, 3 runs (80 to 251 atoms): 25 to 82 s each on one H200.", "r²SCAN transmission in our DFT code, 2 runs (411 atoms): 280 to 323 s each on one H200.", "PBEsol transmission in our DFT code (411 atoms): 259 s on one H200.", "LAK transmission in our DFT code (411 atoms): 316 s on one H200."]}